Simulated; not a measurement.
{"formula": "GeTe", "space_group": "Pmmn", "property": "lattice thermal conductivity", "of": {"temperature_K": 300}, "method": {"name": "harmonic phonons by finite displacements in r²SCAN+rVV10", "program": "Our DFT code for the forces and phonopy 4.13 for the interpolation, with our own scripts for the force constants and sums", "known_error": "In our tests of r²SCAN, 11 of 136 crystals with a measured structure had an imaginary mode, and in 7 crystals whose lowest mode was at 20i to 73i cm⁻¹, VASP's lay within 9 cm⁻¹ of it."}, "notes": ["The values leave out spin–orbit coupling."], "caution": "Some of these results are doubtful; see the notes after them.", "values": {"conductivity_W_per_m_K": null}, "structure": {"origin_choice": 2, "cell": {"a": 4.188, "b": 5.954, "c": 4.285}, "sites": [["Ge", "2a", 0.25, 0.25, 0.1928], ["Te", "2b", 0.25, 0.75, 0.2515]], "relaxed_in": "r²SCAN+rVV10", "starting_structure": "a calculated one from the Alexandria database"}, "ground_state": {"method": "r²SCAN+rVV10", "program": "our DFT code", "energy_above_hull_meV_per_atom": 46, "magnetic_order": "none"}, "notes_on_the_results": {"notes": ["No conductivity was calculated, since the Boltzmann equation needs every phonon to be real.", "There are imaginary modes at 2 of the 9 wavevectors that were calculated. The lowest calculated mode is 98i cm⁻¹ at Γ. It has 64% of its kinetic energy on Ge and 36% on Te, and moves the atoms mostly along b. Ge moves furthest. So the crystal would distort at 0 K, unless zero-point motion prevents it. Heat can make such a structure stable, which harmonic phonons can't show.", "The remaining notes are on the crystal's structure and ground state.", "The crystal lies 46 meV per atom above another structure of this formula, one from Alexandria in space group R-3m, whose strongest bonds, judged by their lengths, form layers.", "Another structure of this formula, one from the Materials Project in space group R3m, lies 21 meV per atom below the crystal.", "In r²SCAN+rVV10, a gap as narrow as this crystal's is often half the real one, or less."]}, "run_times": {"this_property": ["Our DFT code, r²SCAN+rVV10 single point, 7 runs (4 atoms, 512 k-points): 11 to 21 s each on 4 vCPUs (AMD EPYC), summing to 2.3 min.", "Our DFT code, r²SCAN+rVV10 single point, 22 runs: from 12 s (8 atoms, 256 k-points) to 32 s (16 atoms, 128 k-points) on 16 vCPUs, summing to 6.5 min.", "phonopy, phonon spectrum and thermal properties from given force constants (4 atoms): 2 s on 4 vCPUs (AMD EPYC).", "phonopy, phonon density of states from given force constants (4 atoms): 2 s on 4 vCPUs (AMD EPYC).", "Together these used 1.9 vCPU-hours."]}}